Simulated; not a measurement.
{"formula": "LaYGaSn", "space_group": "Amm2", "property": "Mössbauer parameters", "of": {"nucleus": "119Sn"}, "method": {"name": "r²SCAN", "program": "dft", "known_error": "In our tests its isomer shifts missed 27 measured ones by 0.12 mm/s on average, and its splittings were typically a quarter off, and too large for tin(II)."}, "notes": ["The parameters are for atoms at rest. Velocities are for the γ ray of 23.87 keV. The splitting has the sign of eQVzz, for the excited level's tabulated quadrupole moment Q of −132 mb (Stone, IAEA, INDC(NDS)-0833, 2021).", "The hyperfine field rests on the calculated magnetic order, leaves out its orbital and dipolar parts, and isn't given as a value. At Sb in Pd₂MnSb it was 15% too large (Phys. Rev. C 13, OSTI 7362589).", "The isomer shift is against CaSnO₃ or SnO₂, from the density at the nucleus by a straight line that is fitted to the measured shifts of 27 sites. How well it ranks similar crystals hasn't been tested.", "Spin–orbit coupling is left out, which can move the gradients at and beside Sn. In our tests it moved some heavy elements' by next to nothing, and Bi's in Bi₂Se₃ by over half.", "The gradients are those of the magnetic state, whose order, uneven filling of the orbitals or slight distortion can give a site a gradient or an asymmetry that the structure's symmetry forbids.", "Where the asymmetry is near 1, the signs and Vzz's axis say little."], "caution": "The crystal's structure or ground state is in some doubt; see the notes after the results.", "structure": {"cell": {"a": 4.236, "b": 4.585, "c": 11.562}, "sites": [["La", "2a", 0, 0, 0], ["Y", "2b", 0.5, 0, 0.2813], ["Ga", "2b", 0.5, 0, 0.5609], ["Sn", "2a", 0, 0, 0.7168]], "relaxed_in": "r²SCAN", "starting_structure": "a calculated one from the Alexandria database"}, "values": {"sites": {"Sn": {"isomer_shift_mm_per_s": 1.8, "quadrupole_splitting_mm_per_s": 0.78, "Vzz_1e21_V_per_m2": 8.25, "asymmetry": 0.97, "contact_hyperfine_field_T": null}}}, "ground_state": {"method": "r²SCAN", "program": "dft", "energy_above_hull_meV_per_atom": 69, "magnetic_order": "antiferromagnetic", "kind_of_order_is_decided_in_this_method": false}, "notes_on_the_results": {"notes": ["At Sn the asymmetry is so near 1 that the quadrupole splitting and Vzz have no sign.", "At Sn the calculation gives a contact hyperfine field of size 4.1 T.", "By Löwdin's projections, Sn's valence shell holds 1.28 s and 3.05 p electrons, of which the p orbital along the axis of Vzz holds 1.12 electrons, and the two across it 0.96 each on average. These counts move charge from anions to cations, so they compare only between sites with like neighbours, and to about 0.03 electron. In our tests an imbalance of under 0.2 electron followed the gradient poorly. In a few test crystals an s electron was worth about +3.6 mm/s of shift, and a p electron −0.4.", "The remaining notes are on the crystal's structure and ground state.", "The magnetic order is undecided, since the lowest states are too close to rank with confidence. Only some starts reach its moments, and DFT often gives such a metal moments that the real one lacks, so this one's may not be real."]}, "run_times": {"this_property": ["r²SCAN single point with electric field gradients, 2 runs (8 atoms, spin-polarised): 82 s (800 k-points) and 2.2 min (1,800 k-points) on 16 vCPUs (AMD EPYC).", "r²SCAN single point (8 atoms, 880 k-points, spin-polarised): 69 s on 16 vCPUs (AMD EPYC).", "Together these used 76 vCPU-minutes."]}}